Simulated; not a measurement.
{"formula": "C22H24N4NiO8", "space_group": "P-1", "property": "magnetic ground state among collinear orders", "method": {"name": "r²SCAN+rVV10", "program": "dft", "known_error": "On insulators without a U in our tests, it told rightly whether a magnet has a net moment or is an antiferromagnet in 124 of 135, missed measured ordered moments by 0.4 μB on average, and gave an order to 9 of 22 that really have none. Its competing phases and elements may have used any of our builds. Put on one zero, their energies agreed within 0.13 meV per atom in nine of ten, but about one magnetic run in fifty ended in another state."}, "notes": ["The moments are spins alone, and a site's is that within a sphere whose radius is about 0.4 of its atom's shortest bond.", "A label such as N1 counts that element's sites, in the structure's order.", "Without a U, the gap in r²SCAN+rVV10 of a compound with moments on an open d shell can be several times too narrow."], "caution": "Some of these results are doubtful; see the notes after them.", "structure": {"cell": {"a": 7.281, "b": 8.832, "c": 9.171, "alpha": 78.99, "beta": 80, "gamma": 69.93}, "sites": [["N", "2i", 0.1453, 0.9513, 0.7916], ["N", "2i", 0.2946, 0.7902, 0.6168], ["H", "2i", 0.0438, 0.297, 0.7051], ["H", "2i", 0.0495, 0.5988, 0.0398], ["H", "2i", 0.1147, 0.4118, 0.44], ["H", "2i", 0.2305, 0.6936, 0.8441], ["H", "2i", 0.2154, 0.7088, 0.1018], ["H", "2i", 0.2352, 0.4378, 0.0428], ["H", "2i", 0.2717, 0.2355, 0.2478], ["H", "2i", 0.2797, 0.7284, 0.3464], ["H", "2i", 0.3692, 0.8007, 0.0687], ["H", "2i", 0.3711, 0.9352, 0.3101], ["H", "2i", 0.3866, 0.0507, 0.9081], ["H", "2i", 0.4596, 0.4744, 0.2444], ["Ni", "1a", 0, 0, 0], ["C", "2i", 0.1131, 0.218, 0.6204], ["C", "2i", 0.153, 0.2813, 0.4724], ["C", "2i", 0.1647, 0.0491, 0.6557], ["C", "2i", 0.2243, 0.8006, 0.763], ["C", "2i", 0.2441, 0.1805, 0.362], ["C", "2i", 0.2573, 0.949, 0.5436], ["C", "2i", 0.2994, 0.1621, 0.9579], ["C", "2i", 0.2994, 0.0123, 0.3956], ["C", "2i", 0.3785, 0.63, 0.4129], ["C", "2i", 0.3976, 0.6435, 0.5577], ["C", "2i", 0.481, 0.4864, 0.3551], ["O", "2i", 0.1197, 0.1815, 0.9985], ["O", "2i", 0.1618, 0.5339, 0.093], ["O", "2i", 0.2276, 0.8166, 0.1009], ["O", "2i", 0.3854, 0.2593, 0.9701]], "relaxed_in": "r²SCAN+rVV10", "starting_structure": "a measured one from the Crystallography Open Database"}, "values": {"magnetic_order": "ferromagnetic", "kind_of_order_is_decided_in_this_method": false, "net_moment_μB_per_formula_unit": 2.0, "magnetisation_T": 0.043, "site_moments_μB": {"N1": 0.03, "Ni": 1.68, "O1": 0.04}, "list_of_orders": [{"order": "spins opposed in all of the Ni–Ni pairs at 7.28 Å, all at 8.83 Å and none at 9.17 Å", "energy_meV_per_magnetic_atom": -0.3}, {"order": "spins opposed in all of the Ni–Ni pairs at 7.28 Å, none at 8.83 Å and none at 9.17 Å", "energy_meV_per_magnetic_atom": -0.3}, {"order": "spins opposed in all of the Ni–Ni pairs at 7.28 Å, none at 8.83 Å and all at 9.17 Å", "energy_meV_per_magnetic_atom": -0.3}, {"order": "spins opposed in all of the Ni–Ni pairs at 7.28 Å, all at 8.83 Å and all at 9.17 Å", "energy_meV_per_magnetic_atom": -0.3}, {"order": "parallel spins", "energy_meV_per_magnetic_atom": 0}]}, "ground_state": {"method": "r²SCAN+rVV10", "program": "dft", "energy_above_hull_meV_per_atom": 154}, "notes_on_the_results": {"notes": ["By their coarse meshes of k-points, the list's energies can be several meV off.", "Its volume ends 5% smaller than in the measured structure from which it began. The calculation leaves out thermal and zero-point expansion.", "The magnetic order is undecided, since the lowest states are too close to rank with confidence. One of them has opposed spins and no net moment, and the values are for another. The spins lie 7.3 Å or more apart and hardly couple, so they would be paramagnetic at all but the lowest temperatures.", "No state is clearly lower than this one, of those found from nine collinear starts. The list's distances and energies, per Ni, are from rougher runs with fewer k-points, on the structure relaxed from parallel spins. With the full k-points, and relaxed only where that promised a gain, the best other state lies 0.3 meV per Ni lower. That is so slight that parallel spins are shown by convention. In the rougher runs, an opposed order at −0.3 meV per Ni has a gap in r²SCAN+rVV10 that is 0.07 eV wider than parallel spins'. The list leaves out further states, from 0.0 up.", "Removing the spin costs 1.9 eV with no atom moved, so that wasn't relaxed."]}}